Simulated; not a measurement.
{"formula": "LaVO4", "space_group": "I4_1/a", "property": "relaxed structure and formation energy", "method": {"name": "r²SCAN", "program": "dft", "known_error": "On oxides and halides in our tests, it missed measured formation enthalpies by 0.07 eV per atom and volumes by 1% on average. Its competing phases and elements may have used one too. Put on one zero, their energies agreed within 0.13 meV per atom in nine of ten, but about one magnetic run in fifty ended in another state."}, "notes": ["A learned potential took the relaxation's first steps, and DFT finished it. No distortion of lower symmetry was looked for, except any that an order of spins or orbitals brings, so the crystal may be unstable against one.", "The hull is built from a list of measured and predicted phases of these elements, in the same method. Most of those were relaxed by a learned potential and then loosely by DFT, which in a few left the potential's cell as it was.", "In our tests the cohesive energies of 22 transition metals missed by 0.4 eV per atom on average, and a compound carries its elements' errors in proportion.", "The formation energy is relative to double hcp La, bcc V and O₂ molecules.", "In our tests on thirteen oxides of pentavalent V, the gap in r²SCAN was from 13% narrower than the measured one to 30% wider, and more often wider."], "caution": "Some of these results are doubtful; see the notes after them.", "structure": {"origin_choice": 2, "cell": {"a": 5.199, "c": 11.951}, "sites": [["La", "4a", 0, 0.25, 0.125], ["V", "4b", 0, 0.25, 0.625], ["O", "16f", 0.1269, 0.0022, 0.7025]], "relaxed_in": "r²SCAN", "before_relaxation": {"source": "a calculated one from the Alexandria database", "space_group": "I4_1/a", "origin_choice": 2, "cell": {"a": 5.254, "c": 12.002}, "sites": [["La", "4a", 0, 0.25, 0.125], ["V", "4b", 0, 0.25, 0.625], ["O", "16f", 0.1315, 0.0005, 0.7031]]}}, "values": {"formation_energy_eV_per_atom": -3.269, "energy_above_hull_meV_per_atom": 18, "cohesive_energy_eV_per_atom": 6.6, "band_gap_eV": 3.51, "gap_is_direct": false, "least_direct_gap_eV": 3.6, "density_g_per_cm3": 5.22, "volume_Å3_per_atom": 13.46, "magnetic_order": "none", "dimensions_of_bonding": 3, "is_polar": false, "nearest_neighbours_Å": {"V–O": 1.72, "La–O": 2.52}, "neighbours": {"La": "8 O (4 at 2.52 and 4 at 2.53 Å) [LaO₈ triangular dodecahedron]", "V": "4 O at 1.72 Å [VO₄ tetrahedron, angles 107 to 115°]", "O": "1 V at 1.72 Å and 2 La at 2.52 and 2.53 Å"}, "shortest_distances_of_other_pairs_Å": {"La–V": 3.68, "La–La": 3.96, "V–V": 3.96}, "lowest_mixture_of_other_formulas": [{"formula": "LaV3O9", "space_group": "P2_1/m", "share_of_atoms": 0.523, "formation_energy_eV_per_atom": -2.836, "structure_is_from": "the Materials Project"}, {"formula": "La11V4O26", "space_group": "P-1", "share_of_atoms": 0.471, "formation_energy_eV_per_atom": -3.462, "structure_is_from": "the Materials Project"}, {"formula": "O2", "space_group": "C2/m", "share_of_atoms": 0.006, "formation_energy_eV_per_atom": -0.028, "structure_is_from": "the Materials Project"}], "energy_above_that_mixture_meV_per_atom": -154}, "measured": ["Measured on LaVO4 (monoclinic monazite, P21/c): band gap 3.5 eV (powder).", "Measured on LaVO4 (monoclinic monazite, P21/c): band gap 3.4 eV (powder, 300 K, diffuse reflectance).", "Measured on LaVO4 (P21/c): volume 13.90 Å³/atom (293 K, diffraction).", "Measured on LaVO4 (P21/c): volume 13.91 Å³/atom (diffraction)."], "notes_on_the_results": {"notes": ["Through its 8 O, La shares edges with 4 La, and corners with 8 V. Through its 4 O, V shares corners with 8 La.", "The crystal lies 18 meV per atom above another structure of this formula, one from the Materials Project in space group I4_1/amd. That structure has a formation energy of −3.287 eV per atom and 15.2 Å³ per atom, and is listed with 12 atoms in its primitive cell. On its own mesh of k-points, that structure's gap is 3.5 eV in r²SCAN. The Materials Project or the COD lists a sample in that space group.", "Another structure of this formula, a measured one (COD 2300278) in space group P2_1/c, lies 8 meV per atom below the crystal.", "The relaxed crystal is itself among the listed phases, one built by analogy with a form of LaNbO₄.", "No moments survive from a start with parallel spins.", "The band gap is indirect, from Γ to a point near k = (0, 0, 0.89). The least direct gap lies at Γ. Here k is in the reciprocal axes of the conventional cell."]}, "run_times": {"relaxation_and_ground_state": ["The learned potential PET-OMat, first guess at the structure, which DFT may not use (12 atoms): 15 s on 4 vCPUs (AMD EPYC).", "r²SCAN single point, 2 runs (12 atoms): 11 s (75 k-points, spin-polarised) and 14 s (245 k-points) on 4 vCPUs (AMD EPYC).", "r²SCAN relaxation (12 atoms, 75 k-points, 6 steps): 12 s on 4 vCPUs (AMD EPYC).", "r²SCAN single point with band energies, 3 runs (12 atoms, 75 k-points): from 6 s (bands at 6 k-points) to 11 s (bands at 81 k-points) on 4 vCPUs (AMD EPYC), summing to 24 s.", "Together these used 5.1 vCPU-minutes."]}}